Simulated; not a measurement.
{"formula": "VTe2", "space_group": "C2/m", "property": "shifts of the vibrations at Γ with pressure", "method": {"name": "harmonic modes at Γ, from force constants by displacements in r²SCAN+rVV10, in cells with 2% less and more volume, with the shape and atoms relaxed, in the same magnetic order", "program": "The DFT code, with our own scripts for the modes and their slopes", "known_error": "In our only test on a metal, Sb, the slope was nearly twice the measured one, while in 14 insulators without moments, half of 62 measured slopes, all under 10 cm⁻¹ per GPa, were met within 0.4."}, "notes": ["A Grüneisen parameter is −d ln ν/d ln V, and a slope is that times the frequency over the bulk modulus, both at zero pressure and 0 K.", "In our tests, two codes' Grüneisen parameters differed by up to 0.15 for lines above 170 cm⁻¹, and mostly by up to 0.4 for those from 90 to 150, and none under 90 was compared. For a line near 90 cm⁻¹ that pressure softens fast, they were −5.9 and −4.4.", "The cell's angles change too, so the axes' changes needn't add up to the volume's.", "The k-points can move a metal's low modes far: in our tests a denser mesh raised one by half in one metal, and made a large imaginary one real in another.", "The values leave out spin–orbit coupling.", "The remaining notes are on the crystal's structure and ground state.", "r²SCAN+rVV10 can give a metal moments that are too large, or that the real one lacks, and can choose the wrong order.", "r²SCAN's large moments on V made several metals' volumes over 5% too large in our tests."], "caution": "Some of these results are doubtful; see the notes after them.", "values": {"highest_mode_slope_cm-1_per_GPa": 5.7, "highest_mode_gruneisen_parameter": 0.67, "least_gruneisen_parameter_of_modes_from_50_cm-1": 0.67, "modes": [{"frequency_cm-1": 102, "symmetry": "Ag", "allowed_in": "Raman", "gruneisen_parameter": 0.8, "slope_cm-1_per_GPa": 2.6, "kinetic_energy_and_motion": "Te 100%"}, {"frequency_cm-1": 103, "symmetry": "Bg", "allowed_in": "Raman", "gruneisen_parameter": 1.0, "slope_cm-1_per_GPa": 3.4, "kinetic_energy_and_motion": "Te 100%"}, {"frequency_cm-1": 146, "symmetry": "Ag", "allowed_in": "Raman", "gruneisen_parameter": 1.0, "slope_cm-1_per_GPa": 4.8, "kinetic_energy_and_motion": "Te 100%"}, {"frequency_cm-1": 177, "symmetry": "Bu", "allowed_in": "infrared", "gruneisen_parameter": 1.05, "slope_cm-1_per_GPa": 6.0, "kinetic_energy_and_motion": "V 83%, Te 17%; stretches V–Te"}, {"frequency_cm-1": 190, "symmetry": "Au", "allowed_in": "infrared", "gruneisen_parameter": 1.07, "slope_cm-1_per_GPa": 6.6, "kinetic_energy_and_motion": "V 83%, Te 17%; stretches V–Te"}, {"frequency_cm-1": 265, "symmetry": "Bu", "allowed_in": "infrared", "gruneisen_parameter": 0.67, "slope_cm-1_per_GPa": 5.7, "kinetic_energy_and_motion": "V 83%, Te 17%; stretches V–Te"}], "bulk_modulus_GPa": 31, "percent_change_of_axes_for_1_percent_of_volume": {"a": 0.09, "b": 0.11, "c": 0.8}}, "structure": {"cell": {"a": 6.256, "b": 3.823, "c": 6.493, "beta": 90.73}, "sites": [["V", "2a", 0, 0, 0], ["Te", "4i", 0.3335, 0, 0.7443]], "relaxed_in": "r²SCAN+rVV10", "starting_structure": "a calculated one from the Materials Project"}, "ground_state": {"method": "r²SCAN+rVV10", "program": "dft", "energy_above_hull_meV_per_atom": 99, "magnetic_order": "ferromagnetic", "kind_of_order_is_decided_in_this_method": false}, "notes_on_the_results": {"notes": ["If it's really a metal, free electrons largely hide the infrared lines.", "A separate calculation of its harmonic spectrum, by frozen waves, found no imaginary mode at its own wavevectors.", "The remaining notes are on the crystal's structure and ground state.", "The crystal's relaxation began in space group P-3m1 with 3 atoms in the primitive cell, and didn't keep that symmetry.", "The crystal lies 99 meV per atom above another structure of this formula, one built by analogy with a form of MnTe₂, in space group Pa-3.", "The magnetic order is undecided, since the lowest states are too close to rank with confidence."]}, "run_times": {"this_property": ["r²SCAN+rVV10 relaxation in a fixed cell, 9 runs (3 atoms, 2,890 k-points, spin-polarised): from 27 s (1 step) to 44 s (3 steps) on 16 vCPUs (AMD EPYC), summing to 5.3 min.", "r²SCAN+rVV10 finite-difference Γ-point phonons with their ground state, 3 runs (3 atoms, 2,688 k-points, spin-polarised): 5.6 to 6.6 min each on 16 vCPUs (AMD EPYC), summing to 18 min.", "Together these used 6.2 vCPU-hours."]}}